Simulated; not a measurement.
{"formula": "LaY2Pd4Ga2", "space_group": "C2/m", "property": "optical response and colour of a metal", "method": {"name": "r²SCAN", "program": "dft", "known_error": "In our tests on 21 metals, its reflectance near 633 nm missed the measured one by 4 percentage points in the median, but by 19 to 28 in copper, TiN and AuAl₂, and in an earlier test by 38 in VN."}, "notes": ["The spectrum is that of independent particles, without local fields or spin–orbit coupling. The free electrons' damping isn't calculated, but taken as 0.1 eV. The transitions between bands are smeared by 0.1 eV, and their lifetimes, which would smooth peaks and dips, are left out.", "A reflectance is a flat surface's at normal incidence, and the colour is that of its mirror reflection in daylight. They and ε are means over polarisations. The film is free-standing and has that mean ε, and the sunlight is AM1.5G. The sphere is far smaller than the wavelength, and a value for a range is a mean over photon energy. The dip is the lowest clear local minimum from 390 to 750 nm, and its place is only rough.", "r²SCAN misplaces the f levels of La, so the transitions from or to them are unreliable.", "The lowest plasmon is taken as the first energy at which ε₁ rises through zero with an ε₂ under 2, or under 5 if that zero is sharp. The strongest peak of energy loss can lie far higher. Over 8 eV ε₁ often grazes zero, so the plasmon can be many eV wide, and another zero could have counted. Its energy hasn't been tested against measurement."], "values": {"unscreened_plasma_energy_of_free_electrons_eV": 3.69, "least_unscreened_plasma_energy_over_polarisations_eV": 2.91, "polarisation_of_plasmon_and_onset": "in the direction in which the crystal conducts best", "lowest_plasmon_eV": 12.29, "interband_onset_eV": null, "reflectance_percent": {"450 nm": 39, "550 nm": 51, "633 nm": 59, "650 nm": 60}, "permittivity_at_633_nm": {"ε1": -6.0, "ε2": 11}, "dip_in_reflectance": {"wavelength_nm": 420, "reflectance_percent": 37}, "interband_ε2": {"0.5 eV": 84, "0.75 eV": 52, "1 eV": 33, "1.25 eV": 28, "1.5 eV": 19, "2 eV": 11, "3 eV": 8.0, "5 eV": 7.5}, "plasmonic_quality_−ε1/ε2_at_633_nm": 0.53, "colour_CIELAB": {"L*": 77, "a*": 2, "b*": 13, "C*": 13}, "sunlight_absorbed_by_an_opaque_piece_percent": 39, "daylight_through_a_10_nm_film_percent": 40, "width_of_hyperbolic_range_eV": 0.0, "absorption_of_a_small_sphere_in_water_um2_per_um3": {"400 to 700 nm": 25, "700 to 1350 nm": 5.4}, "mean_interband_ε2_from_800_to_2500_nm": 39}, "structure": {"cell": {"a": 10.163, "b": 4.353, "c": 8.553, "beta": 97.46}, "sites": [["La", "2a", 0, 0, 0], ["Y", "4i", 0.3767, 0, 0.6122], ["Pd", "4i", 0.0886, 0, 0.6328], ["Pd", "4i", 0.2801, 0, 0.9095], ["Ga", "4i", 0.3155, 0, 0.2252]], "relaxed_in": "r²SCAN", "starting_structure": "a calculated one from the Open Quantum Materials Database"}, "ground_state": {"method": "r²SCAN", "program": "dft", "energy_above_hull_meV_per_atom": 48, "magnetic_order": "none"}, "notes_on_the_results": {"notes": ["The free electrons' plasma energy is 3.69 eV (4.8 along b, 3.1 at 42° from a and 2.9 at 34° from c). The plasmon is given for light polarised in the direction in which the crystal conducts best. That polarisation's ε₁ first rises through zero at 2.86 eV, but with an ε₂ of 7.2 that is too damped to count as a plasmon. The lowest zero that is sharp, or has little loss, is the plasmon at 12.29 eV.", "Up to 8 eV, the mean ε₂ of the transitions between bands has a local peak of 9.7 at 3.9 eV. For light polarised in the direction in which the crystal conducts best, the ε₂ of the transitions between bands is already over 1 at 0.3 eV, the lowest energy that is looked at, so no onset is given. A clear window, in which it stays under 1 just above the plasmon, is looked for only where the plasmon lies under 5 eV.", "At 633 nm, by axis, ε is −9.1 + 9.4i along b, −5.4 + 11i at 9° from c and −3.5 + 13i nearly perpendicular to the bc plane. Depending on the polarisation, the reflectance runs from 54 to 67%, a contrast of 13 points.", "The absorption of a small sphere of it in water has no strong, clear peak between 0.5 and 5 eV, but rises to 65 μm² per μm³ by 5 eV. The sphere's plasmon needs ε₁ near −3.5 and a small ε₂.", "From 2.43 eV to 4.46 eV, ε₁ is negative for one polarisation and positive for another, and that is the widest of several such stretches. But to count as hyperbolic it has to be larger in size than ε₂ in both, and no such range is 0.05 eV wide. Within that stretch it comes nearest at 2.67 eV, where ε is −2.6 + 10i at 30° from c and 1.9 + 7.2i at 23° from a."]}, "run_times": {"this_property": ["r²SCAN single point with independent-particle optics (9 atoms, 300 k-points, 163 bands, k·p interpolation between the k-points): 2.7 min on 4 vCPUs (AMD EPYC)."]}}